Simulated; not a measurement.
{"material": "amorphous Y₀.₇Ti₀.₃O₁.₄₁N₀.₁₆ on GaN", "family": "amorphous insulators on GaN and silicon carbide", "design": {"channel": "GaN", "host": "Y", "guest": "Ti", "share": 0.3, "nitrogen": 0.1}, "what": "one cell of amorphous Y₀.₇Ti₀.₃O₁.₄₁N₀.₁₆", "formula": "Ti12Y28N6O57", "method": "Quenched from the melt with the learned potential PET-MAD, which also gave the vibrations, and relaxed with its cell in r²SCAN (our DFT code). The gap with vibrations is from one snapshot, so its difference from the gap at rest is noisy. A gap is at Γ. It passes over one filled level for every 20 anions, and up to as many empty ones that are spread over fewer than ten atoms. The optical permittivity is from r²SCAN in VASP.", "check_against_measurements": {"summary": "Barriers for holes were compared with 18 photoemission values from three groups, mostly of simple oxides on GaN. A change of insulator within one group's values was 0.63 eV off, against 1.03 eV for predicting no change, but among the metal oxides alone it was hardly better than predicting no change. Barriers for electrons failed the same check (1.6 eV off, no better than no change), and oxynitrides, the interface's own dipole and the other properties are unchecked.", "properties": {"barrier for holes": {"bar": "missed, with an error in a change of 0.63 eV, where 0.5 was allowed and predicting no change gives 1.03", "least_change_taken_as_resolved": "0.65 eV"}}, "failed": {"barrier for electrons": "an error in a change of 1.63 eV, against a bar of 0.50 and 1.60 for predicting no change"}}, "known_limit": "Against 12 measured cases on GaN and SiC, ten of this method's conduction edges were within about 0.8 eV, as often high as low. MgO's was about 3 eV too low, and that of an oxide of Al and Ti 1.5 eV too high. So a change in the barrier for electrons between insulators was no better than predicting none.", "caveats": ["By our own rule, a cell is partly crystallised if its cations' strongest Bragg peak is over half a perfect crystal's. Glassy ones have 0.15 to 0.4 of it, and some lie between.", "The hybrid's gaps of these glasses can miss those of real films by about 2 eV either way. Silica's is 9.9 eV against a measured 8.9 (Afanas'ev and Stesmans, 2000), and MgO's barriers on GaN are 2.3 eV for holes and 0.1 for electrons, against a measured 1.2 and 2.8 (Supardan and colleagues, 2019)."], "quench_ps": 13.8, "partly_crystallised": false, "density_g_cm3": 4.677, "optical_permittivity_zz": 4.391, "gap_ev": {"r2scan": 3.236, "hse06": 4.289, "dielectric_dependent_pbe0": 4.855, "dielectric_dependent_pbe0_with_vibrations": 4.654}, "cations": {"Ti": {"anions_around": 5.083, "median_bond_angstrom": 1.929}, "Y": {"anions_around": 6.679, "median_bond_angstrom": 2.327}}, "largest_force_left_ev_angstrom": 0.031, "structure_from_learned_potential": {"lattice_angstrom": [[11.298, 0.0, 0.0], [0.0, 11.298, 0.0], [0.0, 0.0, 11.298]], "sites_fractional": [["O", 0.056, 0.1936, 0.8653], ["Ti", 0.1189, 0.1256, 0.2478], ["Y", 0.8189, 0.5482, 0.4356], ["O", 0.3006, 0.0593, 0.9357], ["Ti", 0.2692, 0.0075, 0.093], ["O", 0.436, 0.0462, 0.1194], ["O", 0.5866, 0.2397, 0.2138], ["Ti", 0.9321, 0.2758, 0.4572], ["O", 0.2481, 0.1134, 0.561], ["O", 0.15, 0.2871, 0.2745], ["Y", 0.2065, 0.9462, 0.4565], ["O", 0.6544, 0.4411, 0.08], ["O", 0.2621, 0.6315, 0.9679], ["O", 0.3687, 0.9023, 0.5949], ["Y", 0.0905, 0.1705, 0.6722], ["Y", 0.9989, 0.8001, 0.1865], ["O", 0.1785, 0.6026, 0.7387], ["N", 0.1342, 0.1157, 0.0883], ["Y", 0.3755, 0.6155, 0.7882], ["O", 0.7064, 0.7167, 0.0561], ["O", 0.9047, 0.1736, 0.5995], ["Y", 0.7642, 0.3182, 0.2009], ["O", 0.3208, 0.8146, 0.8283], ["Y", 0.5096, 0.4897, 0.486], ["O", 0.4326, 0.1432, 0.7539], ["O", 0.7962, 0.5877, 0.82], ["O", 0.1078, 0.979, 0.7477], ["O", 0.8891, 0.9113, 0.0287], ["O", 0.7563, 0.1766, 0.0414], ["O", 0.786, 0.9802, 0.4784], ["Y", 0.6611, 0.7088, 0.6882], ["Y", 0.2989, 0.9912, 0.7502], ["Y", 0.6451, 0.6123, 0.2051], ["N", 0.6261, 0.9714, 0.938], ["O", 0.4545, 0.6528, 0.6154], ["O", 0.0741, 0.9508, 0.3075], ["O", 0.4317, 0.3501, 0.3458], ["Y", 0.3645, 0.7169, 0.2277], ["O", 0.3466, 0.8383, 0.0683], ["Y", 0.0447, 0.7705, 0.6777], ["Y", 0.4976, 0.1273, 0.9546], ["O", 0.4087, 0.2929, 0.0021], ["O", 0.9661, 0.6546, 0.3411], ["O", 0.9145, 0.3646, 0.0844], ["O", 0.174, 0.6965, 0.2499], ["Y", 0.517, 0.0504, 0.584], ["Ti", 0.1169, 0.6531, 0.3945], ["O", 0.4739, 0.4219, 0.7761], ["Y", 0.2732, 0.2742, 0.4261], ["Y", 0.0391, 0.0052, 0.9317], ["Ti", 0.4032, 0.3059, 0.6888], ["O", 0.0079, 0.941, 0.5374], ["Y", 0.4716, 0.3868, 0.1547], ["Y", 0.2194, 0.2629, 0.9524], ["N", 0.5347, 0.0627, 0.3824], ["Y", 0.8387, 0.9946, 0.6644], ["O", 0.6596, 0.4613, 0.3344], ["O", 0.8431, 0.8115, 0.7361], ["Y", 0.681, 0.8766, 0.3544], ["Y", 0.7123, 0.265, 0.6218], ["O", 0.9598, 0.1465, 0.3485], ["N", 0.2737, 0.0659, 0.281], ["O", 0.3616, 0.8603, 0.3707], ["O", 0.7313, 0.2398, 0.4151], ["Y", 0.8872, 0.2753, 0.9163], ["Ti", 0.2276, 0.7832, 0.9551], ["O", 0.2366, 0.3027, 0.7474], ["O", 0.8599, 0.3915, 0.5643], ["Ti", 0.5721, 0.2299, 0.3764], ["O", 0.8608, 0.0719, 0.8554], ["Y", 0.8539, 0.7385, 0.9373], ["Ti", 0.441, 0.7736, 0.5076], ["Y", 0.143, 0.4632, 0.6199], ["Ti", 0.9272, 0.9879, 0.3963], ["Ti", 0.8635, 0.4894, 0.7053], ["Y", 0.6339, 0.4907, 0.8926], ["O", 0.9759, 0.6395, 0.0615], ["O", 0.0664, 0.7669, 0.8764], ["O", 0.9916, 0.4284, 0.7846], ["O", 0.7224, 0.6952, 0.3602], ["Ti", 0.769, 0.0247, 0.984], ["O", 0.7562, 0.3599, 0.7912], ["O", 0.4564, 0.6504, 0.3894], ["Y", 0.5423, 0.8062, 0.0004], ["O", 0.0836, 0.2965, 0.5173], ["N", 0.5558, 0.6694, 0.8492], ["O", 0.8559, 0.9015, 0.2766], ["O", 0.152, 0.4197, 0.0332], ["Ti", 0.4364, 0.9887, 0.2765], ["O", 0.952, 0.598, 0.6128], ["O", 0.6739, 0.0862, 0.6754], ["O", 0.1561, 0.5037, 0.4212], ["O", 0.1396, 0.8889, 0.0609], ["Y", 0.0859, 0.556, 0.9178], ["O", 0.5855, 0.8388, 0.5367], ["O", 0.1634, 0.7531, 0.5152], ["Y", 0.0494, 0.442, 0.1963], ["O", 0.9101, 0.3906, 0.335], ["O", 0.3309, 0.4108, 0.5699], ["O", 0.4662, 0.584, 0.1406], ["O", 0.5358, 0.8481, 0.219], ["O", 0.6879, 0.5422, 0.5959], ["N", 0.5183, 0.2638, 0.5557]]}, "structure_after_r2scan": {"lattice_angstrom": [[11.461, 0.104, -0.044], [0.104, 11.318, -0.213], [-0.044, -0.213, 11.117]], "sites_fractional": [["O", 0.0543, 0.196, 0.8705], ["Ti", 0.1198, 0.12, 0.2497], ["Y", 0.8172, 0.5446, 0.4371], ["O", 0.3023, 0.0632, 0.9354], ["Ti", 0.2737, 0.0065, 0.0921], ["O", 0.4466, 0.0329, 0.1131], ["O", 0.5838, 0.2358, 0.2114], ["Ti", 0.9332, 0.2732, 0.4652], ["O", 0.2399, 0.1117, 0.5542], ["O", 0.1482, 0.2808, 0.2826], ["Y", 0.2093, 0.9402, 0.4527], ["O", 0.6544, 0.4371, 0.0846], ["O", 0.2622, 0.6369, 0.9731], ["O", 0.373, 0.9051, 0.587], ["Y", 0.0907, 0.1724, 0.6761], ["Y", 0.0072, 0.7996, 0.1836], ["O", 0.1793, 0.6063, 0.7448], ["N", 0.1325, 0.1145, 0.0892], ["Y", 0.3781, 0.6145, 0.7804], ["O", 0.6988, 0.6925, 0.0409], ["O", 0.9055, 0.1768, 0.6053], ["Y", 0.7578, 0.3182, 0.2062], ["O", 0.3182, 0.8161, 0.8217], ["Y", 0.5092, 0.4923, 0.4817], ["O", 0.4337, 0.1414, 0.7545], ["O", 0.7923, 0.6008, 0.8108], ["O", 0.1119, 0.9821, 0.7462], ["O", 0.8904, 0.9179, 0.0347], ["O", 0.7501, 0.181, 0.0391], ["O", 0.7845, 0.9935, 0.4749], ["Y", 0.6592, 0.7105, 0.6843], ["Y", 0.2994, 0.9924, 0.7476], ["Y", 0.6364, 0.617, 0.2106], ["N", 0.6365, 0.9652, 0.9333], ["O", 0.4504, 0.6567, 0.6044], ["O", 0.0754, 0.9536, 0.3084], ["O", 0.4289, 0.3498, 0.3454], ["Y", 0.358, 0.7082, 0.2124], ["O", 0.3476, 0.8396, 0.068], ["Y", 0.0401, 0.7725, 0.6762], ["Y", 0.5003, 0.1273, 0.9558], ["O", 0.4034, 0.2858, 0.0083], ["O", 0.973, 0.6243, 0.3296], ["O", 0.9115, 0.3613, 0.0925], ["O", 0.1734, 0.6936, 0.2507], ["Y", 0.5205, 0.0524, 0.587], ["Ti", 0.1181, 0.643, 0.3926], ["O", 0.4789, 0.4227, 0.7847], ["Y", 0.2734, 0.2803, 0.4312], ["Y", 0.0398, 0.0048, 0.932], ["Ti", 0.4037, 0.3095, 0.6959], ["O", 0.0014, 0.9374, 0.5385], ["Y", 0.4753, 0.387, 0.1542], ["Y", 0.2167, 0.2629, 0.9599], ["N", 0.5338, 0.0551, 0.3784], ["Y", 0.8348, 0.0004, 0.6655], ["O", 0.6579, 0.4649, 0.3319], ["O", 0.8453, 0.8177, 0.7321], ["Y", 0.6875, 0.8771, 0.356], ["Y", 0.704, 0.2758, 0.624], ["O", 0.9588, 0.1448, 0.3508], ["N", 0.2768, 0.0557, 0.2693], ["O", 0.3629, 0.8534, 0.3615], ["O", 0.7179, 0.2416, 0.4178], ["Y", 0.8837, 0.2765, 0.9194], ["Ti", 0.2263, 0.7861, 0.948], ["O", 0.2377, 0.3016, 0.7537], ["O", 0.8532, 0.3915, 0.5689], ["Ti", 0.565, 0.2231, 0.3749], ["O", 0.8652, 0.0732, 0.8573], ["Y", 0.8487, 0.7484, 0.934], ["Ti", 0.4478, 0.7755, 0.498], ["Y", 0.1418, 0.4657, 0.6255], ["Ti", 0.9284, 0.9877, 0.399], ["Ti", 0.8674, 0.4888, 0.7111], ["Y", 0.6419, 0.5157, 0.9071], ["O", 0.9701, 0.6512, 0.0517], ["O", 0.0654, 0.7767, 0.876], ["O", 0.9952, 0.4329, 0.7907], ["O", 0.73, 0.6962, 0.3642], ["Ti", 0.7721, 0.0284, 0.9837], ["O", 0.7608, 0.3724, 0.797], ["O", 0.4666, 0.649, 0.3736], ["Y", 0.5427, 0.8105, 0.0001], ["O", 0.0808, 0.2999, 0.5245], ["N", 0.5496, 0.6794, 0.8409], ["O", 0.8631, 0.888, 0.2825], ["O", 0.1492, 0.4243, 0.0443], ["Ti", 0.4419, 0.9761, 0.269], ["O", 0.9559, 0.593, 0.6127], ["O", 0.6742, 0.0995, 0.6803], ["O", 0.1686, 0.4964, 0.4201], ["O", 0.1441, 0.8908, 0.0623], ["Y", 0.0894, 0.5593, 0.9263], ["O", 0.5893, 0.8411, 0.5363], ["O", 0.1574, 0.7521, 0.5124], ["Y", 0.0447, 0.4331, 0.2106], ["O", 0.9048, 0.3827, 0.3424], ["O", 0.3311, 0.4164, 0.5819], ["O", 0.4664, 0.5799, 0.1237], ["O", 0.5448, 0.8343, 0.2163], ["O", 0.6771, 0.5412, 0.5884], ["N", 0.5103, 0.2612, 0.5561]]}, "run_times": ["r²SCAN and HSE06 on the channel's crystal in our DFT code (4 atoms): 11 s on 16 vCPUs (Intel Xeon).", "melt, quench and vibrations of the glass with PET-MAD, 6 runs (103 atoms): 1,602 to 2,187 s each on 4 vCPUs (AMD EPYC).", "r²SCAN relaxation of the glass in our DFT code, 6 runs (103 atoms): 245 to 1,110 s each on 16 vCPUs (AMD EPYC, Intel Xeon).", "levels of the glass in our DFT code, once with HSE06 and twice with dielectric-dependent PBE0, 6 runs (103 atoms): 384 to 641 s each on 16 vCPUs (Intel Xeon).", "melt and quench of the insulator on the channel with PET-MAD, 10 runs (282 atoms): 990 to 2,743 s each on 16 vCPUs (AMD EPYC).", "r²SCAN relaxation of the stack in our DFT code, 10 runs (372 atoms): 400 to 1,207 s each on 16 vCPUs (AMD EPYC, Intel Xeon)."]}